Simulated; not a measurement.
{"formula": "Sr2AlSbTe5", "space_group": "Cmc2_1", "property": "orbital make-up of the electronic states", "method": {"name": "r²SCAN+rVV10, with Löwdin's projections of the states", "program": "our DFT code", "known_error": "In our tests on 61 crystals, our DFT code and VASP agreed within 0.05 eV on a centre and 1 point on a share nine times in ten, but another choice of orbitals often changes a share by 10 to 60% of itself, and typically moves a centre by 0.1 eV, or by 0.3 for an early metal's d and 0.7 for a metal's p."}, "notes": ["Our DFT code projects the states on free atoms' orbitals, made orthogonal by Löwdin's method, and our own script averages over energy, so counts and shares are approximate.", "A shell's centre is the mean energy of the middle 80% of its filled states, over all its element's atoms, and its marks are the means around their 10% and 90% points. Its count includes its share of the bonds, so a formally empty shell has one too.", "Energies are from the valence-band top, and states are counted down to −17 eV. A shell may have gaps between its marks, so its centre is a mean and needn't be a level. Weight in a distant band can pull a mark far out, and the centre too.", "The shares of the highest filled and the lowest empty state are means over any states that are degenerate with them. Those within 0.3 eV can differ, since a flatter band nearby can outweigh that state.", "The rest of the states lies in shells that aren't named, such as most elements' outer s, or in no orbital, as between the atoms. Most metals' empty p shells aren't projected on, so their neighbours' counts and shares take in part of that weight.", "The empty d shell of Sr is projected on for the shares, and not for the counts.", "The d shell of Sr is wide enough to take in part of the neighbours' states, so its weight in the filled states can be too high.", "These states are calculated without spin–orbit coupling, which would split Sb 5p and Te 5p.", "The remaining notes are on the crystal's structure and ground state.", "The gap in r²SCAN+rVV10 is typically 20 to 30% too narrow, by our tests."], "structure": {"cell": {"a": 4.372, "b": 19.714, "c": 13.8}, "sites": [["Sr", "4a", 0, 0.1125, 0], ["Sr", "4a", 0, 0.1264, 0.3609], ["Al", "4a", 0, 0.4395, 0.2542], ["Sb", "4a", 0, 0.2086, 0.656], ["Te", "4a", 0, 0.0403, 0.646], ["Te", "4a", 0, 0.2843, 0.0069], ["Te", "4a", 0, 0.3129, 0.3184], ["Te", "4a", 0, 0.3545, 0.6786], ["Te", "4a", 0, 0.4952, 0.9157]], "relaxed_in": "r²SCAN+rVV10", "starting_structure": "a calculated one from the Alexandria database"}, "values": {"filled_shells": {"Al 3p": {"electrons_per_atom": 1.9, "centre_eV": null, "lower_mark_eV": null, "upper_mark_eV": -1.6}, "Sb 5s": {"electrons_per_atom": 1.9, "centre_eV": -8.56, "lower_mark_eV": -12.1, "upper_mark_eV": -1.1}, "Sb 5p": {"electrons_per_atom": 2.6, "centre_eV": null, "lower_mark_eV": null, "upper_mark_eV": -1.8}, "Te 5s": {"electrons_per_atom": 1.8, "centre_eV": -10.77, "lower_mark_eV": -11.7, "upper_mark_eV": -7.7}, "Te 5p": {"electrons_per_atom": 4.8, "centre_eV": -2.18, "lower_mark_eV": -4.3, "upper_mark_eV": -0.8}}, "shares_within_0.3_eV_of_the_valence_band_top_percent": {"Te 5p": 74, "Sb 5s": 13, "Sr 4d": 5, "Sb 5p": 4, "Al 3p": 2, "Te 5s": 1, "the rest": 3}, "shares_within_0.3_eV_of_the_conduction_band_bottom_percent": {"Sb 5p": 36, "Te 5p": 24, "Te 5s": 8, "Sr 4d": 6, "Al 3p": 6, "the rest": 19}, "shares_of_the_highest_filled_state_percent": {"Te 5p": 73, "Sb 5s": 15, "Sr 4d": 4, "Sb 5p": 3, "Al 3p": 3, "Te 5s": 1, "the rest": 2}, "shares_of_the_lowest_empty_state_percent": {"Te 5p": 22, "Sb 5p": 16, "Al 3p": 13, "Te 5s": 9, "Sr 4d": 5, "the rest": 35}}, "ground_state": {"method": "r²SCAN+rVV10", "program": "our DFT code", "energy_above_hull_meV_per_atom": 20, "magnetic_order": "none"}, "notes_on_the_results": {"notes": ["Part of Al 3p lies far down, among the s bands, which pull its lower mark down to −11.1 eV, and can pull its centre too, which comes out at −5.11 eV, so neither is given as a value.", "Part of Sb 5p lies far down, among the s bands, which pull its lower mark down to −9.2 eV, and can pull its centre too, which comes out at −3.86 eV, so neither is given as a value."]}, "run_times": {"this_property": ["Our DFT code, r²SCAN+rVV10 single point with density of states, 2 runs (18 atoms, 108 k-points, 676-point k-mesh for the density of states): 3.8 to 4.2 min each on 16 vCPUs (AMD EPYC).", "Of these, the runs added for the analysis of the shells (methods run: r²SCAN+rVV10) used 61 vCPU-minutes.", "Of these, the runs added for the analysis of the band edges (methods run: r²SCAN+rVV10) used 67 vCPU-minutes.", "A calculation may also rest on runs that weren't added for it."]}}